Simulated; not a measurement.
{"formula": "RhPt", "space_group": "R-3m", "property": "optical response and colour of a metal", "method": {"name": "r²SCAN", "program": "dft", "known_error": "In our tests on 21 metals, its reflectance near 633 nm missed the measured one by 4 percentage points in the median, but by 19 to 28 in copper, TiN and AuAl₂, and in an earlier test by 38 in VN."}, "notes": ["The spectrum is that of independent particles, without local fields or spin–orbit coupling. The free electrons' damping isn't calculated, but taken as 0.1 eV. The transitions between bands are smeared by 0.1 eV, and their lifetimes, which would smooth peaks and dips, are left out.", "A reflectance is a flat surface's at normal incidence, and the colour is that of its mirror reflection in daylight. They and ε are means over polarisations. The film is free-standing and has that mean ε, and the sunlight is AM1.5G. The sphere is far smaller than the wavelength, and a value for a range is a mean over photon energy.", "The lowest plasmon is taken as the first energy at which ε₁ rises through zero with an ε₂ under 2, or under 5 if that zero is sharp."], "values": {"unscreened_plasma_energy_of_free_electrons_eV": 8.78, "least_unscreened_plasma_energy_over_polarisations_eV": 8.58, "polarisation_of_plasmon_and_onset": "none, as they are those of the mean ε", "lowest_plasmon_eV": null, "interband_onset_eV": null, "reflectance_percent": {"450 nm": 76, "550 nm": 81, "633 nm": 83, "650 nm": 83}, "permittivity_at_633_nm": {"ε1": -34, "ε2": 25}, "interband_ε2": {"0.5 eV": 168, "0.75 eV": 76, "1 eV": 55, "1.25 eV": 45, "1.5 eV": 40, "2 eV": 23, "3 eV": 12, "5 eV": 3.9}, "plasmonic_quality_−ε1/ε2_at_633_nm": 1.4, "colour_CIELAB": {"L*": 92, "a*": 0, "b*": 3, "C*": 3}, "sunlight_absorbed_by_an_opaque_piece_percent": 16, "daylight_through_a_10_nm_film_percent": 13, "width_of_hyperbolic_range_eV": 0.0, "absorption_of_a_small_sphere_in_water_um2_per_um3": {"400 to 700 nm": 7.4, "700 to 1350 nm": 1.5}, "mean_interband_ε2_from_800_to_2500_nm": 66}, "structure": {"cell": {"a": 2.743, "c": 13.37}, "sites": [["Rh", "3a", 0, 0, 0], ["Pt", "3b", 0, 0, 0.5]], "relaxed_in": "r²SCAN", "starting_structure": "a calculated one from the Materials Project"}, "ground_state": {"method": "r²SCAN", "program": "dft", "energy_above_hull_meV_per_atom": 26, "magnetic_order": "none"}, "notes_on_the_results": {"notes": ["The free electrons' plasma energy is 8.78 eV (8.6 across c and 9.2 along c). The mean ε₁ first rises through zero at 7.78 eV, but with an ε₂ of 2.7 that is too damped to count as a plasmon. With such a loss a zero counts only if its width is under a fifth of its energy, and this one's width is more than that energy. The mean ε has no plasmon up to 24 eV.", "The mean ε₂ of the transitions between bands is already over 1 at 0.3 eV, the lowest energy that is looked at, so no onset is given.", "The absorption of a small sphere of it in water has no strong, clear peak between 0.5 and 5 eV, but rises to 115 μm² per μm³ by 5 eV. The sphere's plasmon needs ε₁ near −3.5 and a small ε₂.", "From 7.57 eV to 7.85 eV, ε₁ is negative for one polarisation and positive for another. But to count as hyperbolic it has to be larger in size than ε₂ in both, and no such range is 0.05 eV wide. Within that stretch it comes nearest at 7.73 eV, where ε is −0.11 + 2.7i across c and 0.10 + 2.6i along c.", "The remaining notes are on the crystal's structure and ground state.", "The crystal lies 26 meV per atom above another structure of this formula, one from Alexandria in space group I4_1/amd."]}, "run_times": {"this_property": ["r²SCAN single point with independent-particle optics (2 atoms, 2,048 k-points, 40 bands, k·p interpolation between the k-points): 37 s on 4 vCPUs (Intel Xeon)."]}}